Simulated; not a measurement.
{"formula": "Na2CaGe6O14", "space_group": "C2", "property": "Bader charges", "method": {"name": "r²SCAN, with Bader's analysis of the density", "program": "our DFT code", "known_error": "In our tests on over 100 crystals, our DFT code's and VASP's mean charges of an element differed by 0.01 e in the median, and by about 0.3 e at most, in perchlorates, where our DFT code's match a calculation with all the electrons."}, "notes": ["Sites are numbered by element in the order of the structure's list, and are given only where an element's atoms differ by 0.05 e or more.", "A Bader charge is not an oxidation state: in a salt it's usually smaller, and in an alloy it also counts how the atoms share the space.", "Our own script averages the atoms' charges, and gives any maximum of the density on a bond between two like atoms of a non-metal or metalloid to those atoms.", "The remaining notes are on the crystal's structure and ground state.", "The gap in r²SCAN is typically 20 to 30% too narrow, by our tests."], "values": {"mean_charges_e": {"Na": 0.9, "Ca": 1.66, "Ge": 2.49, "O": -1.31}, "charges_of_unlike_sites_e": {"Ge1": 2.57, "Ge2": 2.49, "Ge3": 2.5, "Ge4": 2.43}, "mean_basin_volumes_Å3": {"Na": 8.9, "Ca": 12.0, "Ge": 7.3, "O": 14.8}}, "structure": {"cell": {"a": 14.053, "b": 8.228, "c": 4.851, "beta": 90.16}, "sites": [["Na", "4c", 0.2102, 0, -0.0025], ["Ca", "2a", 0, 0.6283, 0], ["Ge", "2a", 0, 0.2079, 0], ["Ge", "2b", 0, 0.9674, 0.5], ["Ge", "4c", 0.1235, 0.3365, 0.5047], ["Ge", "4c", 0.1642, 0.7123, 0.5217], ["O", "4c", 0.0443, 0.3806, 0.2338], ["O", "4c", 0.0641, 0.0622, 0.237], ["O", "4c", 0.0736, 0.8288, 0.6859], ["O", "4c", 0.1077, 0.1936, 0.7671], ["O", "4c", 0.1461, 0.5211, 0.6867], ["O", "4c", 0.1537, 0.706, 0.1758], ["O", "4c", 0.2314, 0.2941, 0.3315]], "relaxed_in": "r²SCAN", "starting_structure": "a calculated one from the Materials Project"}, "ground_state": {"method": "r²SCAN", "program": "our DFT code", "energy_above_hull_meV_per_atom": 11, "magnetic_order": "none"}, "run_times": {"this_property": ["Our DFT code, r²SCAN single point with Bader charges (23 atoms, 144 k-points): 22 s on 16 vCPUs (Intel Xeon)."]}}